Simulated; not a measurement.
{"formula": "CsCdPO4", "space_group": "P2_1", "property": "band gap", "method": {"name": "HSE06, without phonons or spin–orbit coupling, but for the values that name the coupling", "program": "dft"}, "notes": ["Coordinates of k are in the reciprocal axes of the conventional cell."], "values": {"band_gap_eV": 4.71, "gap_type": "indirect, but nearly direct", "valence_top_at": "zone-boundary point k = (0.5, 0, −0.5)", "conduction_bottom_at": "Γ", "least_direct_gap_eV": 4.74, "least_direct_gap_at": "Γ", "band_gap_with_spin_orbit_eV": 4.71}, "structure": {"cell": {"a": 9.136, "b": 5.669, "c": 9.546, "beta": 90.18}, "sites": [["Cs", "2a", 0.1807, 0, 0.4847], ["Cs", "2a", 0.3219, 0.9569, 0.9844], ["Cd", "2a", 0.0949, 0.4502, 0.1628], ["Cd", "2a", 0.4272, 0.5101, 0.6584], ["P", "2a", 0.1019, 0.4498, 0.8109], ["P", "2a", 0.4159, 0.4709, 0.3068], ["O", "2a", 0.0486, 0.0736, 0.1833], ["O", "2a", 0.079, 0.1863, 0.774], ["O", "2a", 0.1826, 0.4722, 0.9528], ["O", "2a", 0.1954, 0.5659, 0.6951], ["O", "2a", 0.2512, 0.5163, 0.3322], ["O", "2a", 0.4375, 0.2558, 0.2095], ["O", "2a", 0.4887, 0.6892, 0.2418], ["O", "2a", 0.4911, 0.3994, 0.4472]], "relaxed_in": "r²SCAN", "starting_structure": "a measured one from the Crystallography Open Database"}, "ground_state": {"method": "r²SCAN", "program": "dft", "energy_above_hull_meV_per_atom": 0, "band_gap_eV": 3.59, "magnetic_order": "none"}, "notes_on_the_results": {"notes": ["Spin–orbit coupling doesn't change the gap in r²SCAN on this structure, and so is taken not to change HSE06's."], "on_the_method": {"known_error": "In our tests on crystals other than halides to which it gave 4 to 6 eV, HSE06 missed 14 measured band gaps by 0.4 eV on average, nearly always too narrow, and 28 edges of absorption by as much, either way."}}, "run_times": {"this_property": ["HSE06 single point with band energies (28 atoms, 12 k-points, bands at 4 k-points): 48 s on 16 vCPUs (AMD EPYC).", "r²SCAN+SOC single point with band energies (28 atoms, 24 k-points, with a search for the band edges over many further k-points): 2.2 min on 16 vCPUs (AMD EPYC).", "Together these used 49 vCPU-minutes.", "Of these, the runs added for a study of the band edges with spin–orbit coupling (methods run: r²SCAN+SOC) used 36 vCPU-minutes.", "A calculation may also rest on runs that weren't added for it."]}}